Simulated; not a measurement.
{"formula": "Fe2AlGe", "space_group": "P4/mmm", "property": "magnetic ground state among collinear orders", "method": {"name": "r²SCAN", "program": "dft", "known_error": "On metals of V to Ni other than oxides and halides in our tests, it told rightly whether a magnet has a net moment or is an antiferromagnet in 82 of 96, made strong magnets' net moments 14% too large on average, and gave moments to 13 of 22 that have no magnetic order. Its competing phases and elements may have used one too. Put on one zero, their energies agreed within 0.13 meV per atom in nine of ten, but about one magnetic run in fifty ended in another state."}, "notes": ["The moments are spins alone, and a site's is that within a sphere whose radius is about 0.4 of its atom's shortest bond.", "r²SCAN puts the magnetic metals Cr, Fe and Co too low in energy beside many of their compounds, so one that has been made can seem unstable, most of all where that element is among its competing phases.", "r²SCAN can give a metal moments that are too large, or that the real one lacks, and can choose the wrong order."], "caution": "Some of these results are doubtful; see the notes after them.", "structure": {"cell": {"a": 4.04, "c": 3.002}, "sites": [["Fe", "2e", 0, 0.5, 0.5], ["Al", "1a", 0, 0, 0], ["Ge", "1c", 0.5, 0.5, 0]], "relaxed_in": "r²SCAN", "starting_structure": "a calculated one from the Alexandria database"}, "values": {"magnetic_order": "antiferromagnetic", "kind_of_order_is_decided_in_this_method": false, "net_moment_μB_per_formula_unit": 0.0, "site_moments_μB": {"Fe": [1.91, -1.91]}, "list_of_orders": [{"order": "the ground state's order (spins opposed in all of the Fe–Fe pairs at 2.86 Å and none at 3.00 Å)", "energy_meV_per_magnetic_atom": -142}, {"order": "spins opposed in half of the Fe–Fe pairs at 2.86 Å and all at 3.00 Å", "energy_meV_per_magnetic_atom": -131}, {"order": "spins opposed in all of the Fe–Fe pairs at 2.86 Å and all at 3.00 Å (1.5 μB on Fe)", "energy_meV_per_magnetic_atom": -85}, {"order": "spins opposed in half of the Fe–Fe pairs at 2.86 Å and none at 3.00 Å", "energy_meV_per_magnetic_atom": -76}, {"order": "parallel spins", "energy_meV_per_magnetic_atom": 0}]}, "ground_state": {"method": "r²SCAN", "program": "dft", "energy_above_hull_meV_per_atom": 175}, "notes_on_the_results": {"notes": ["By their coarse meshes of k-points, the list's energies can be several meV off.", "The magnetic order is undecided, since a last start reached a state below the one that is given, and no other orders were tried there. Spins are opposed in all of the Fe–Fe pairs at 2.86 Å and in none at 3.00 Å. The spins form alternating (100) layers, 2.0 Å apart.", "This is the lowest state, but for one that is told of below, found from 24 collinear starts. The list's distances and energies, per Fe, are from rougher runs with fewer k-points, on one structure close to the final one. With the two compared states relaxed and with the full k-points, this state lies 61 meV per Fe below parallel spins. The list leaves out further states, from −70 up.", "Relaxed from the opposed order's symmetrised structure and larger moments, the crystal reaches a state with parallel spins that lies 33 meV per Fe below the state that is given."]}}